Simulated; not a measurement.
{"formula": "In2Ge2O7", "space_group": "Fd-3m", "property": "point defect", "of": {"defect": "interstitial H"}, "method": {"name": "HSE06 supercell at one k-point, with the atoms held where r²SCAN left them after a search in PBEsol, and corrected for its size", "program": "VASP 6.6.1, with our DFT code for the band gap and the permittivities, and pydefect 0.10.1 for the correction", "known_error": "Hydrogen's levels were 0.09 eV from measured ones on average in eight semiconductors, though in wide gaps it came out deep where a shallow state is also seen."}, "notes": ["Charges from +1 to −1 were calculated, in a supercell of 88 atoms whose images lie 9.7 Å apart. There, at one mean-value k-point, away from Γ, VASP relaxed twelve defect structures with PBEsol, and then, with r²SCAN, the best at each charge that the defect held. A relaxation stops, often at its first step in the second functional, once it is predicted to gain under 4 meV more in the first or 8 meV in the second, and that gain is counted. One that runs out of steps may have up to 50 meV left. The size correction (after Kumagai and Oba) uses a static permittivity of 19.8.", "Only its likeliest places were calculated, so a lower one may have been missed. Only the nearest neighbours are listed, so longer bonds may be left out.", "The remaining notes are on the crystal's structure and ground state.", "The gap of an oxide of Zn, Cd, In or tetravalent Sn in r²SCAN is often half the real one."], "caution": "Some of these results are doubtful; see the notes after them.", "values": {"host_band_gap_eV": 3.09, "stable_charges": [1, 0], "transition_levels": [{"charges": "+1/0", "above_valence_band_eV": 3.09, "below_conduction_band_eV": 0.0, "kind": "shallow donor"}]}, "structure": {"origin_choice": 2, "cell": {"a": 9.738}, "sites": [["In", "16c", 0, 0, 0], ["Ge", "16d", 0.5, 0.5, 0.5], ["O", "8a", 0.125, 0.125, 0.125], ["O", "48f", 0.4214, 0.125, 0.125]], "relaxed_in": "r²SCAN", "starting_structure": "a calculated one from the Materials Project"}, "ground_state": {"method": "r²SCAN", "program": "our DFT code", "energy_above_hull_meV_per_atom": 0, "magnetic_order": "none"}, "notes_on_the_results": {"notes": ["VASP then ran HSE06 on two of the defect's structures and on the perfect cell, with the atoms held. Those are the states that were stable in r²SCAN or might become so, and the hybrid hasn't tested any other charge. The valence-band top is the perfect cell's highest level, moved by r²SCAN's step from its k-point to the true top, and the gap of 3.1 eV is HSE06's by our DFT code.", "As the Fermi level rises through the gap, the defect's charge goes from +1 to 0. (+1/0) is shallow: no deeper state of its electron was found, and a hydrogen-like model with a calculated band mass of 0.23 free-electron masses binds it by under 0.01 eV. No negative state was found to be stable in the gap.", "Counting from the valence-band top, the study from r²SCAN's energies, in the same gap, has (+1/0) shallow, under 0.01 eV from the conduction-band bottom by a hydrogen-like model.", "At a charge of +1, it has 1 O at 0.98 Å.", "In HSE06 some of the charge is in a band at a charge of 0, so that state is left out.", "These further numbers aren't settled. A state at a charge of 0 isn't counted, since some of the charge is in a band. If it is counted, then by HSE06's own states, at +1 and 0, (+1/0) lies 0.75 eV inside the conduction band. The energy of so spread an electron depends on the cell. At its one k-point, the perfect crystal's lowest empty level lies 0.97 eV above the conduction-band bottom, and the electron gains up to 0.14 eV by exchange with itself.", "A shallow level's depth isn't the hybrid's own, since the model takes its mass and permittivity from the study in r²SCAN. HSE06 often makes so wide a gap too narrow, by a few tenths of an eV or, in the widest, by over 2 eV, so levels may lie further from one edge or both than is given, and one just inside the true gap may be missed."]}, "run_times": {"this_property": ["Our DFT code, r²SCAN single point (22 atoms, 4×4×4 k-mesh): 5 s on 4 vCPUs (AMD EPYC 9R45).", "Our DFT code, HSE06 single point with band energies (22 atoms, 4×4×4 k-mesh, bands at 1 k-point): 37 s on 16 vCPUs (AMD EPYC).", "Our DFT code, r²SCAN single point with band energies (22 atoms, 5×5×5 k-mesh, bands at 4 k-points): 7 s on 4 vCPUs (AMD EPYC 9R45).", "Our DFT code, r²SCAN DFPT Γ-point phonons, permittivity and Born charges with their ground state (22 atoms, 4×4×4 k-mesh, further k-points of its own for the field's response): 2.2 min on 4 vCPUs (Intel Xeon).", "pydefect, finite-size charge corrections, 15 runs: 2 to 3 s each on 4 vCPUs (AMD EPYC), summing to 35 s.", "Its runs, timed or not, include those on the perfect crystal, and the semilocal search for the defect's structures."]}}